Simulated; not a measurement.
{"formula": "WSe2", "space_group": "P6_3/mmc", "property": "the electronic and static permittivities, Born charges and optical vibrations at Γ", "method": {"name": "the dielectric response, starting from the crystal as relaxed in PBEsol", "program": "our DFT code", "run_in": "PBEsol", "as_run": ["Our DFT code calculated the response to a field and the vibrations at Γ by perturbation theory in PBEsol, for the relaxed crystal. The k-mesh may be coarse for the vibrations. It wasn't refined further, since a small error in their forces would change the static permittivity by under 4%."], "by_quantity": ["birefringence: PBEsol, of the electrons alone, at long wavelengths; in size", "refractive index: PBEsol, of the electrons alone, at long wavelengths"], "in_general": "Perturbation theory gives the electronic permittivity and, except in most magnets, the Born charges. Where it can't take the ground state's functional, another stands in. Harmonic vibrations give the ions' part. Against measurements, r²SCAN's electronic permittivity was typically 5% off (HSE06's 2%), at worst 31% high or 66% low, and the top frequency 3%. Across 120 crystals, r²SCAN's static permittivity was typically 4% off below 20, and 21% above. Our DFT code gives the electrons' response and force constants. A repeat uses VASP. Our own scripts take slopes where runs give only forces or Berry phases, impose symmetry and sum rules, find the modes, and apply Gonze and Lee's formulas."}, "caution": "Some of these results are doubtful; see the notes after them.", "values": {"electronic_permittivity": 12.25, "static_permittivity": 12.4, "refractive_index": 3.5, "birefringence": 1.222, "lowest_optical_vibration_at_Γ_in_cm⁻¹": 19, "highest_vibration_at_Γ_without_the_longitudinal_shift_in_cm⁻¹": 306, "highest_vibration_at_Γ_with_the_longitudinal_shift_in_cm⁻¹": 306}, "structure": {"cell": {"a": 3.271, "c": 13.224}, "sites": [["W", "2c", "1/3", "2/3", 0.25], ["Se", "4f", "1/3", "2/3", 0.6234]], "relaxed_in": "PBEsol", "starting_structure": "a measured one from the Crystallography Open Database"}, "notes_on_the_results": {"notes": ["Our DFT code calculated the response to a field and the vibrations at Γ by perturbation theory in PBEsol, for the relaxed crystal. The k-mesh may be coarse for the vibrations. It wasn't refined further, since a small error in their forces would change the static permittivity by under 4%.", "Electronic permittivity ε∞, with the ions held: 14.89 in the plane of a and b and 6.96 along c, with a mean of 12.25. Well below the gap and above the vibrations, the mean gives a refractive index of 3.500, and the birefringence is 1.222, with the lower index for a field along c.", "Born charges in e, as means over directions: W −1.13 (principal values −1.32, −1.32 and −0.74), Se +0.56.", "Static permittivity, with the ions free and the cell held: 15.2 in the plane of a and b and 7.01 along c, with a mean of 12.4. Of the 0.20 that the ions add to the mean, 0.18 comes from the vibration at 246 cm⁻¹ (kinetic energy 54% Se and 46% W) and 0.02 from that at 305 cm⁻¹ (54% Se and 46% W). The polar vibrations' mean frequency, weighted by what each adds and taken over inverse squares, is 250 cm⁻¹.", "Optical vibrations at Γ, without the longitudinal shift, in cm⁻¹: 19 (×2), 27, 173 (×2), 174 (×2), 245 (×2), 246* (×2), 247, 248, 305*, 306. Those marked * are infrared-active. The lowest one's kinetic energy is 54% W and 46% Se, and the highest one's 54% Se and 46% W. With the field that a long polar wave brings, the highest frequency in any direction is 306 cm⁻¹.", "The lowest frequency is too near zero to tell whether the crystal would distort, since for such a vibration a real one under 20 cm⁻¹ can't be told from an imaginary one."], "on_the_method": {"caveats": ["The lowest frequency is too near zero to tell whether the crystal would distort, since for such a vibration a real one under 20 cm⁻¹ can't be told from an imaginary one."]}}, "run_times": {"this_calculation": ["Our DFT code, PBEsol DFPT Γ-point phonons, permittivity and Born charges with their ground state (6 atoms, 128 k-points, 363-point k-mesh for the density and further k-points of its own for the field's response): 59 s on 4 vCPUs (Intel Xeon)."]}}